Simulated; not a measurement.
{"formula": "Sr3Ir2Ge4", "space_group": "C2/m", "property": "Mössbauer parameters", "of": {"nucleus": "193Ir"}, "method": {"name": "r²SCAN", "program": "dft", "known_error": "These runs use's own PAW data, which differ from the ground state's."}, "notes": ["Spin–orbit coupling is left out, which can move the gradients at and beside Ir. In our tests it moved some heavy elements' by next to nothing, and Bi's in Bi₂Se₃ by over half."], "values": {"sites": {"Ir": {"isomer_shift_mm_per_s": 0.03, "quadrupole_splitting_mm_per_s": 1.36, "Vzz_1e21_V_per_m2": 8.01, "asymmetry": 0.78, "Vzz_axis": "towards a neighbouring Ge"}}}, "structure": {"cell": {"a": 11.791, "b": 4.372, "c": 8.461, "beta": 107.23}, "sites": [["Sr", "2a", 0, 0, 0], ["Sr", "4i", 0.3948, 0, 0.3097], ["Ir", "4i", 0.2987, 0, 0.6392], ["Ge", "4i", 0.1186, 0, 0.3982], ["Ge", "4i", 0.2769, 0, 0.9186]], "relaxed_in": "r²SCAN", "starting_structure": "a calculated one from the Alexandria database"}, "ground_state": {"method": "r²SCAN", "program": "dft", "energy_above_hull_meV_per_atom": 58, "magnetic_order": "none"}, "notes_on_the_results": {"notes": ["The parameters are for atoms at rest. Velocities are for the γ ray of 73 keV. The splitting has the sign of eQVzz, for the ground level's tabulated quadrupole moment Q of +751 mb (Stone, IAEA, INDC(NDS)-0833, 2021).", "By Löwdin's projections in the DFT code, Ir's d orbitals hold 8.08 electrons, and dxy + dx²−y² − (dxz + dyz)/2 − dz² is +0.09, with z along the axis of Vzz. These counts move charge from anions to cations, so they compare only between sites with like neighbours, and to about 0.03 electron. A positive imbalance makes Vzz more positive, but uneven p orbitals, which aren't counted, often outweigh it.", "The isomer shift is against Ir metal, from the density at the nucleus by a straight line that is fitted to the measured shifts of 7 sites. So few sites make the known error itself unsure, and five of them are complex ions, which we calculated in salts of our own choice."]}, "run_times": {"this_property": ["r²SCAN single point with electric field gradients (9 atoms, 1,920 k-points): 49 s on 16 vCPUs (Intel Xeon).", "r²SCAN single point with electric field gradients on a coarser k-mesh as a check (9 atoms, 972 k-points): 85 s on 4 vCPUs (Intel Xeon).", "r²SCAN single point (9 atoms, 480 k-points): 19 s on 16 vCPUs (AMD EPYC).", "Together these used 24 vCPU-minutes."]}}